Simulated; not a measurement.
{"formula": "Nb2Co3Ni3", "space_group": "Pmmm", "property": "plasma frequency and Fermi velocity", "method": {"name": "r²SCAN", "program": "The DFT code and BoltzTraP2 26.3.1", "known_error": "In our tests on 28 metals, its plasma frequencies missed the measured ones by 13% in the median and were mostly too high, most of all in the magnets Fe and FeSn, at 1.7 and 2.6 times the measured."}, "notes": ["BoltzTraP2 interpolated the bands from 905 irreducible k-points. The sums over the Fermi surface are at 300 K, without spin–orbit coupling. The plasma frequency is Drude's, unscreened. All electrons are taken to have one mean free path λ, which isn't calculated. Correlations that make electrons heavier are left out.", "These are the figures of the magnetic order that is given, and can change much with that order.", "The remaining notes are on the crystal's structure and ground state.", "r²SCAN puts the magnetic metals Cr, Fe and Co too low in energy beside many of their compounds, so one that has been made can seem unstable, most of all where that element is among its competing phases.", "r²SCAN can give a metal moments that are too large, or that the real one lacks, and can choose the wrong order."], "structure": {"cell": {"a": 3.626, "b": 3.694, "c": 7.096}, "sites": [["Nb", "2q", 0, 0, 0.2466], ["Co", "1b", 0.5, 0, 0], ["Co", "1d", 0.5, 0, 0.5], ["Co", "1e", 0, 0.5, 0], ["Ni", "1g", 0, 0.5, 0.5], ["Ni", "2t", 0.5, 0.5, 0.2496]], "relaxed_in": "r²SCAN", "starting_structure": "a calculated one from the Alexandria database"}, "values": {"plasma_frequency_eV": 3.05, "rms_fermi_velocity_1e5_m_per_s": 2.72, "resistivity_times_mean_free_path_1e-16_ohm_m2": 19.8, "lowest_plasma_frequency_eV": 2.76, "highest_plasma_frequency_eV": 3.25, "resistivity_times_mean_free_path_along_best_axis_1e-16_ohm_m2": 16.0, "resistivity_times_mean_free_path_along_worst_axis_1e-16_ohm_m2": 24.7, "spin_polarisation_of_current_percent": -4}, "ground_state": {"method": "r²SCAN", "program": "dft", "energy_above_hull_meV_per_atom": 52, "magnetic_order": "ferromagnetic"}, "notes_on_the_results": {"notes": ["The plasma frequency is 3.25 eV along b, 3.12 along a and 2.76 along c, with a root mean square of 3.05.", "The resistivity times λ is 16.0 × 10⁻¹⁶ Ω m² along b, 20.5 along a and 24.7 along c, with a harmonic mean of 19.8.", "The mean plasma frequency is 2.11 eV for the majority spin and 2.20 eV for the minority spin, which add in squares. In these sums the two spins have 0.03 and 0.55 states per eV and atom, with root-mean-square velocities of 8.50 and 2.01 × 10⁵ m/s. With one relaxation time, the current's spin polarisation is 4%, in favour of the minority spin."]}, "run_times": {"this_property": ["r²SCAN single point with band energies, 6 runs (8 atoms, 1,024 k-points, spin-polarised): from 20 s (bands at 453 k-points) to 26 s (bands at 452 k-points) on 16 vCPUs (AMD EPYC), summing to 2.4 min.", "BoltzTraP2, band interpolation and Boltzmann transport, 3 runs (8 atoms, 15 bands): from 10 s (150 irreducible k-points) to 24 s (360 irreducible k-points) on 4 vCPUs (AMD EPYC), summing to 52 s.", "Together these used 41 vCPU-minutes."]}}